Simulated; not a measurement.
{"material": "amorphous Hf₅₃Al₃₉Nb₈ oxide", "family": "amorphous high-κ oxides", "design": {"base": "Hf", "second": "Al", "second_percent": 39, "third": "Nb", "third_percent": 8, "fourth": null, "fourth_percent": 0, "nitrogen": 0}, "nominal_atomic_percent": {"Al": 13.71, "Hf": 18.63, "Nb": 2.81, "O": 64.85}, "method": "One cell of this glass, which learned potentials quenched from the melt and DFT then relaxed. One cell's values scatter about the glass's. Springs kept the hot anions from pairing. So fast a quench leaves more disorder than a real glass has, and the composition may really crystallise or unmix. VASP then calculated the cells in r²SCAN+rVV10 at one k-point, without spin. A learned potential proposes how the ions follow a strain or a field, and directions in which it slides are pinned. That can leave one cell's modulus a fifth too high. The moduli are Voigt's averages, an upper bound. Neighbours are counted within 1.32 times the cation's usual distance to its three nearest anions, and their means are over the cations. The mean bond length averages each kind of bond's median. The formation energy is from the elements' crystals and molecules, with no correction. The electrons' responses are plain r²SCAN's. The spectrum is of independent electrons on a finer mesh, with the empty bands raised by HSE06's shift. Tauc's line is fitted where α is 30,000 to 200,000 per cm, and no gap is given where it ends well below the cells' lowest transitions. The index is at 633 nm, from ε∞ in a finite field, with that spectrum's dispersion.", "check_against_measurements": {"summary": "Against measurements on dense films and bulk glasses of oxides and oxynitrides, this method's mean error, and its root-mean-square error in a change, were: density 1% low and 5% (45 cases); Young's modulus 18% low and 21% (29 cases); index 1% high and 3% (34 cases); dielectric constant κ 3% low and 37% (76 cases); Tauc gap 13% low and 23% (31 cases, and 1 with no value). Over amorphous materials of all sorts, they were 1% high and 2% for 50 bond lengths, and 1% high and 13% for 53 coordination numbers. No formation energy or thermal conductivity was compared.", "properties": {"density": {"bar": "met", "least_change_taken_as_resolved": "12%"}, "Young's modulus": {"bar": "missed, with an error in a change of 21% (23% among films), against a bar of 11% and 64% for predicting no change", "least_change_taken_as_resolved": "26%"}, "refractive index": {"bar": "missed, with an error in a change of 4.1% among films, against a bar of 3.5% and 19% for predicting no change", "least_change_taken_as_resolved": "7%"}, "dielectric constant κ": {"bar": "missed, with an error in a change of 37% (45% among films), against a bar of 15% and 90% for predicting no change", "least_change_taken_as_resolved": "57%"}, "Tauc gap": {"bar": "missed, with an error in a change of 23%, against a bar of 9% and 39% for predicting no change", "least_change_taken_as_resolved": "26%"}, "mean bond length": {"bar": "missed, with an error in a change of 2.7% among films, against a bar of 2% and 22% for predicting no change", "least_change_taken_as_resolved": "4%"}, "mean coordination number": {"bar": "missed, with an error in a change of 13% (15% among films), against a bar of 10% and 69% for predicting no change", "least_change_taken_as_resolved": "17%"}}}, "atoms_in_the_cell": {"Al": 14, "Hf": 18, "Nb": 2, "O": 62}, "density_g_per_cm3": 6.839, "youngs_modulus_gpa": 113.071, "mean_coordination": 5.559, "mean_bond_length_angstrom": 1.998, "formation_energy_ev_per_atom": -3.435, "bulk_modulus_gpa": 108.656, "shear_modulus_gpa": 42.618, "failures": [], "structure_from_the_learned_potential": {"cubic_cell_side_angstrom": 10.528, "positions_angstrom": {"Al": [[6.015, 6.5, 5.72], [0.996, 0.122, 2.352], [8.104, 5.322, 1.781], [9.145, 3.565, 3.428], [8.029, 1.729, 8.588], [1.02, 4.117, 7.706], [6.369, 0.145, 9.591], [5.414, 4.728, 8.648], [3.251, 2.159, 2.066], [9.837, 4.031, 0.05], [7.685, 7.653, 3.334], [8.638, 7.578, 6.778], [0.451, 1.185, 7.336], [4.698, 9.228, 10.474]], "Hf": [[7.018, 2.647, 0.749], [9.834, 10.207, 10.024], [0.928, 2.337, 4.753], [2.71, 9.514, 8.33], [2.915, 6.197, 7.512], [4.859, 5.287, 2.798], [8.376, 0.735, 3.664], [8.329, 4.767, 7.982], [7.518, 7.271, 10.168], [5.638, 10.133, 2.51], [6.236, 9.971, 6.347], [3.7, 0.7, 4.894], [2.767, 4.479, 0.133], [4.001, 2.176, 9.006], [6.264, 3.22, 5.781], [3.273, 8.162, 5.004], [10.39, 5.978, 4.828], [0.142, 7.044, 9.849]], "Nb": [[2.834, 7.714, 1.577], [0.154, 9.195, 5.015]], "O": [[9.184, 5.733, 0.331], [7.845, 2.807, 4.439], [2.496, 3.714, 8.601], [6.454, 4.443, 1.714], [4.426, 0.023, 8.996], [6.948, 5.376, 9.339], [9.678, 0.959, 8.419], [7.837, 10.461, 5.336], [8.461, 3.15, 9.755], [9.158, 5.879, 6.355], [6.171, 1.98, 9.473], [0.383, 2.825, 6.749], [8.002, 0.622, 10.274], [4.273, 6.679, 5.917], [2.754, 2.269, 5.492], [8.764, 7.046, 8.501], [0.142, 0.596, 5.69], [1.998, 0.815, 8.088], [0.933, 4.005, 0.619], [9.943, 1.939, 3.356], [2.221, 9.377, 2.25], [3.771, 6.073, 0.972], [10.228, 4.636, 8.764], [7.068, 0.204, 7.935], [7.407, 6.97, 1.662], [3.105, 2.106, 0.309], [5.504, 1.297, 5.656], [3.432, 6.938, 3.311], [2.331, 8.011, 7.028], [2.072, 9.861, 4.908], [0.322, 0.518, 0.837], [8.797, 3.568, 1.611], [3.501, 3.892, 2.195], [1.187, 7.538, 4.66], [9.917, 8.771, 6.655], [10.143, 9.977, 3.342], [1.918, 1.481, 3.062], [4.769, 8.528, 1.581], [6.26, 8.75, 9.709], [1.832, 6.12, 9.251], [7.833, 2.945, 7.268], [9.114, 8.428, 0.091], [8.855, 5.391, 3.392], [4.812, 9.376, 4.258], [9.151, 7.732, 4.445], [1.369, 5.318, 6.436], [7.436, 9.386, 2.959], [7.043, 1.351, 2.281], [3.147, 8.559, 10.113], [4.993, 3.357, 7.52], [5.212, 4.275, 4.455], [4.69, 3.869, 10.033], [6.918, 7.946, 6.429], [0.715, 8.911, 9.149], [4.091, 9.724, 6.545], [5.444, 0.186, 0.625], [4.421, 1.202, 3.026], [4.542, 6.188, 8.519], [0.245, 4.122, 4.186], [6.658, 5.163, 6.668], [1.116, 7.156, 1.085], [6.322, 6.709, 3.998]]}}, "structure_relaxed_by_dft": {"cubic_cell_side_angstrom": 10.501, "positions_angstrom": {"Al": [[5.997, 6.471, 5.694], [0.994, 0.113, 2.362], [8.07, 5.314, 1.773], [9.132, 3.563, 3.408], [8.01, 1.712, 8.563], [1.028, 4.126, 7.696], [6.371, 0.129, 9.572], [5.402, 4.705, 8.658], [3.236, 2.154, 2.066], [9.807, 4.017, 0.057], [7.662, 7.646, 3.325], [8.617, 7.544, 6.725], [0.444, 1.2, 7.317], [4.679, 9.203, 10.448]], "Hf": [[6.973, 2.66, 0.728], [9.814, 10.163, 9.996], [0.928, 2.352, 4.743], [2.686, 9.484, 8.306], [2.934, 6.175, 7.476], [4.835, 5.301, 2.801], [8.348, 0.749, 3.65], [8.315, 4.742, 7.953], [7.491, 7.242, 10.131], [5.618, 10.121, 2.504], [6.214, 9.927, 6.337], [3.69, 0.709, 4.903], [2.766, 4.46, 0.136], [3.993, 2.145, 8.977], [6.253, 3.21, 5.768], [3.25, 8.147, 4.978], [10.376, 5.97, 4.806], [0.132, 6.991, 9.791]], "Nb": [[2.814, 7.69, 1.555], [0.138, 9.194, 5.025]], "O": [[9.153, 5.718, 0.33], [7.833, 2.809, 4.428], [2.501, 3.693, 8.586], [6.428, 4.454, 1.706], [4.412, 0.008, 8.967], [6.938, 5.336, 9.327], [9.658, 0.951, 8.404], [7.812, 10.417, 5.311], [8.449, 3.145, 9.707], [9.16, 5.841, 6.339], [6.17, 1.963, 9.42], [0.367, 2.843, 6.741], [7.99, 0.618, 10.267], [4.264, 6.664, 5.895], [2.755, 2.296, 5.483], [8.726, 7.013, 8.459], [0.116, 0.62, 5.674], [1.998, 0.821, 8.045], [0.93, 3.984, 0.62], [9.928, 1.937, 3.338], [2.209, 9.328, 2.295], [3.771, 6.057, 0.961], [10.219, 4.677, 8.756], [7.076, 0.176, 7.917], [7.389, 6.969, 1.655], [3.103, 2.09, 0.309], [5.496, 1.294, 5.665], [3.42, 6.906, 3.302], [2.323, 7.985, 7.001], [2.058, 9.856, 4.94], [0.353, 0.493, 0.829], [8.758, 3.554, 1.597], [3.481, 3.885, 2.197], [1.177, 7.541, 4.63], [9.886, 8.755, 6.663], [10.11, 9.946, 3.338], [1.914, 1.47, 3.068], [4.751, 8.509, 1.584], [6.243, 8.731, 9.686], [1.849, 6.103, 9.213], [7.818, 2.919, 7.236], [9.094, 8.387, 0.068], [8.838, 5.389, 3.375], [4.792, 9.365, 4.251], [9.092, 7.714, 4.486], [1.38, 5.311, 6.409], [7.422, 9.372, 2.942], [7.006, 1.372, 2.275], [3.12, 8.538, 10.101], [4.982, 3.358, 7.515], [5.196, 4.275, 4.453], [4.703, 3.828, 10.045], [6.89, 7.913, 6.402], [0.716, 8.877, 9.105], [4.081, 9.701, 6.534], [5.42, 0.197, 0.616], [4.403, 1.204, 3.025], [4.542, 6.172, 8.532], [0.258, 4.126, 4.153], [6.661, 5.148, 6.644], [1.102, 7.117, 1.062], [6.297, 6.694, 3.974]]}}, "run_times": ["melt and quench on the learned potential PET-MAD-S 1.6, 6 runs (96 to 99 atoms): 4,808 to 5,244 s each on 4 vCPUs (AMD EPYC).", "r²SCAN+rVV10 relaxation in VASP, 6 runs (96 to 99 atoms): 235 to 590 s each on 16 vCPUs (AMD EPYC, Intel Xeon).", "r²SCAN response to a field in VASP, 4 runs (97 to 99 atoms): 803 to 1,854 s each on 16 vCPUs (AMD EPYC, Intel Xeon).", "r²SCAN+rVV10 force constants in VASP, 4 runs (97 to 99 atoms): 507 to 753 s each on 16 vCPUs (AMD EPYC, Intel Xeon).", "r²SCAN+rVV10 elastic constants in VASP, 6 runs (96 to 99 atoms): 755 to 1,216 s each on 16 vCPUs (AMD EPYC, Intel Xeon).", "HSE06 levels in VASP, 4 runs (97 to 99 atoms): 162 to 233 s each on 16 vCPUs (AMD EPYC, Intel Xeon).", "r²SCAN optical spectrum in VASP, 4 runs (97 to 99 atoms): 492 to 764 s each on 16 vCPUs (AMD EPYC, Intel Xeon)."]}